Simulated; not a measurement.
{"formula": "La3PdAl3Ge2", "space_group": "P-62m", "property": "plasma frequency and Fermi velocity", "method": {"name": "r²SCAN", "program": "The DFT code and BoltzTraP2 26.3.1", "known_error": "In our tests on 28 metals, its plasma frequencies missed the measured ones by 13% in the median and were mostly too high, most of all in the magnets Fe and FeSn, at 1.7 and 2.6 times the measured."}, "notes": ["BoltzTraP2 interpolated the bands from 96 irreducible k-points. The sums over the Fermi surface are at 300 K, without spin–orbit coupling. The plasma frequency is Drude's, unscreened. All electrons are taken to have one mean free path λ, which isn't calculated. Correlations that make electrons heavier are left out."], "values": {"plasma_frequency_eV": 2.6, "rms_fermi_velocity_1e5_m_per_s": 3.7, "resistivity_times_mean_free_path_1e-16_ohm_m2": 28.7, "lowest_plasma_frequency_eV": 2.41, "highest_plasma_frequency_eV": 2.69, "resistivity_times_mean_free_path_along_best_axis_1e-16_ohm_m2": 28.2, "resistivity_times_mean_free_path_along_worst_axis_1e-16_ohm_m2": 29.9}, "structure": {"cell": {"a": 7.316, "c": 4.437}, "sites": [["La", "3f", 0.4126, 0, 0], ["Pd", "1a", 0, 0, 0], ["Al", "3g", 0.7788, 0, 0.5], ["Ge", "2d", "1/3", "2/3", 0.5]], "relaxed_in": "r²SCAN", "starting_structure": "a calculated one from the Alexandria database"}, "ground_state": {"method": "r²SCAN", "program": "dft", "energy_above_hull_meV_per_atom": 51, "magnetic_order": "none"}, "notes_on_the_results": {"notes": ["The plasma frequency is 2.69 eV in the ab plane and 2.41 along c, with a root mean square of 2.60. On their own k-mesh, these sums have 0.43 states per eV and atom at the Fermi level.", "The resistivity times λ is 28.2 × 10⁻¹⁶ Ω m² in the ab plane and 29.9 along c, with a harmonic mean of 28.7."]}, "run_times": {"this_property": ["r²SCAN single point with band energies, 2 runs (9 atoms, 243 k-points): 21 s (bands at 48 k-points) and 29 s (bands at 96 k-points) on 4 vCPUs (AMD EPYC).", "r²SCAN single point with band energies (9 atoms, 243 k-points, bands at 320 k-points): 22 s on 16 vCPUs (AMD EPYC).", "BoltzTraP2, band interpolation and Boltzmann transport, 2 runs (9 atoms, 5 bands): 4 s (48 irreducible k-points) and 4 s (96 irreducible k-points) on 4 vCPUs (AMD EPYC).", "Together these used 9.7 vCPU-minutes."]}}